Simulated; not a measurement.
{"fragment": "CH3C(C)NCHCHN", "formula": "C5H5N2", "face": "NiAl(110)", "about": "Part of a network of reactions for the thermal atomic layer deposition of NiAl on itself. The slab was cut from the crystal at rev-vdW-DF2's lattice (a = 2.881 Å), and is 6.2 Å thick, with its lowest 50% of atoms held and Al and Ni outermost. In rev-vdW-DF2 it had the lowest surface energy of 8 endings of 5 low-index faces that aren't polar, each in its smallest cell, at chemical potentials midway between those of the film's equilibria with its two neighbouring solids. In rev-vdW-DF2's tests of this slab with Cl, CO and an adatom, a finer k-mesh than the energies' moved an energy of adsorption by up to 0.02 eV (1.2%), a wider cell (where the site was the same) by 0.01 eV (1.1%), and more held layers by 0.04 eV (2.9%), where the percentages are of those energies' mean size.", "method": "Plane-wave PAW DFT. rev-vdW-DF2 made the structures and vibrations, from starts that learned potentials proposed, and r²SCAN+rVV10, optB88-vdW and RPBE are single points on those structures. optB88-vdW is close kin to rev-vdW-DF2, so their agreement shows little, and RPBE has no dispersion, so it binds large fragments too weakly. A star marks what is adsorbed. Each fragment is alone in its cell on a clean face, where a film that grows is crowded and rough. Energies are electronic, with no zero-point energy unless they say so. The slab is Al32Ni32, with its lowest 32 atoms held, in a cell of 0.94 nm² by 22.5 Å, with a dipole correction. Its k-mesh is 2×2 shifted for structures and 3×3 for energies, which are extrapolated from a Gaussian smearing of 0.2 eV. Each energy had a search for lower electronic states. rev-vdW-DF2's also tested for a magnet, and the other methods have spin only where it found one. Free molecules and solids were relaxed in rev-vdW-DF2 too, in cells and meshes of their own, and each method has one cutoff for them and the slab. Atoms count as bonded within 1.22 times the sum of their covalent radii plus 0.1 Å, and hollows of different stacking aren't told apart. Wavenumbers are with the slab held still, so by the reduced mass the stretch of a bond to one of its atoms is too low, by up to about half where that atom is much the lighter.", "search": "The learned potential PET-MAD relaxed 112 starts, which were made by docking it at random sites. It then tried 96 changes to the lowest. Another learned potential relaxed 144 more starts. DFT relaxed 5 of the proposed structures.", "known_errors": ["Against 9 binding energies of H, O and small molecules on Ru, Rh and Ir, derived from measurements, the mean absolute error was 0.33 eV (29% of the mean size) in rev-vdW-DF2, 0.49 (43%) in r²SCAN+rVV10, 0.33 (29%) in optB88-vdW and 0.29 (25%) in RPBE. In rev-vdW-DF2, all of them were too strong. RPBE's error is mostly that of NH₃ and two alkanes, which it binds too weakly or not at all. In rev-vdW-DF2, 7 differences between them of over 0.2 eV (0.61 on average) were 25% off, and 100% had the right sign. So rev-vdW-DF2 missed our pass mark (0.2 eV and 25%, with differences under 50% off and 85% right in sign). Trends between faces are barely tested. No measured case had a halogen, a precursor or a large ligand, or was on Mo or a compound.", "A random 75 early fragments were searched again, about three times as hard and from another seed. In rev-vdW-DF2 that found a state over 0.1 eV lower (3% of a mean formation energy) in 6 of them, by at most 0.8 eV. The larger ones among them had had about 50 to 65 starts on PET-MAD, where later ones have 112."], "first_starts_that_became_something_else_on_PET-MAD": {"cyclo[C(CH3)CNCHCHN]*": 4, "CH3C(C)NCHCN* + H*": 2, "cyclo[CH(NC(C)(CH3))CHN]*": 1, "cyclo[C(CH3)CN(CHCHN)]*": 1}, "formation_energy_eV": {"reaction": "5 CH4(g) + 2 NH3(g) → CH3C(C)NCHCHN* + 10.5 H2(g)", "rev-vdW-DF2": 6.15, "r²SCAN+rVV10": 6.85, "optB88-vdW": 6.03, "RPBE": 8.66, "range": "2.63 eV, 38% of their mean size (0.82 eV without RPBE)", "signs": "agree"}, "in_rev-vdW-DF2": {"bonded": "C to 2 Al and 2 Ni; C to 1 Ni (×2); N to 1 Al; N to 1 Al and 2 Ni", "bonds_to_the_slab_Å": {"C1–Ni(s)": [1.93, 2.0], "C1–Al(s)": [1.97, 2.51], "C2–Ni(s)": [2.28], "N7–Al(s)": [1.92], "C10–Ni(s)": [2.22], "N12–Al(s)": [1.89], "N12–Ni(s)": [1.97, 2.02]}, "own_bonds_Å": {"C1–C2": 1.42, "C2–C3": 1.5, "C2–N7": 1.4, "N7–C8": 1.32, "C8–C10": 1.43, "C10–N12": 1.36}, "bader_charge_e": -2.56, "bader_charges_e": {"C1": -1.06, "C2": 0.33, "C3": 0.03, "N7": -1.43, "C8": 0.51, "C10": 0.39, "N12": -1.46}, "work_function_eV": {"clean": 4.89, "with_it": 3.99}, "d_band_centre_of_the_bonded_atoms_when_clean_eV": -1.53, "largest_move_of_a_slab_atom_Å": 0.24, "poses_and_their_eV_above_it_on_the_structures_mesh": [["C to 2 Al and 2 Ni; C to 1 Ni (×2); N to 1 Al; N to 1 Al and 2 Ni", 0.0], ["C to 1 Al and 2 Ni; N to 1 Al; N to 2 Al and 2 Ni", 0.06], ["C to 1 Al and 2 Ni; C to 1 Ni; N to 1 Al; N to 2 Al and 2 Ni", 0.06], ["C to 2 Al and 2 Ni; C to 1 Ni; N to 1 Al; N to 1 Al and 2 Ni", 0.4]], "structure_Å": "C1 0.00 0.00 0.93; C2 -0.25 0.99 1.91; C3 0.59 1.25 3.12; H4 0.07 0.87 4.02; H5 0.77 2.33 3.27; H6 1.55 0.74 3.04; N7 -1.51 1.59 1.80; C8 -2.02 2.59 2.49; H9 -1.53 2.97 3.39; C10 -3.17 3.28 1.99; H11 -3.49 4.16 2.57; N12 -3.98 2.85 0.99; Al(s) -1.95 1.26 -0.05; Al(s) 1.49 -0.99 0.09; Ni(s) 0.72 1.58 -0.07; Ni(s) -1.21 -1.11 -0.09; Ni(s) -2.62 3.91 -0.06; Al(s) -5.30 3.81 0.04; Ni(s) -4.41 1.26 -0.10"}, "run_times": ["a search for a fragment's poses with the learned potential PET-MAD (76 atoms): 725 s on 16 vCPUs (AMD EPYC).", "relaxations with a learned potential, and not DFT (76 atoms): 12 s on one shared H100.", "rev-vdW-DF2 relaxation of a slab, 6 runs (64 to 76 atoms): 23 to 140 s each on 16 vCPUs (AMD EPYC, Intel Xeon).", "rev-vdW-DF2 single point on a slab, with a search for lower electronic states, 4 runs (64 to 76 atoms): 11 to 232 s each on 16 vCPUs (AMD EPYC, Intel Xeon).", "r²SCAN+rVV10 single point on a slab, with a search for lower electronic states, 2 runs (64 to 76 atoms): 71 to 116 s each on 16 vCPUs (AMD EPYC).", "optB88-vdW single point on a slab, with a search for lower electronic states, 2 runs (64 to 76 atoms): 18 to 48 s each on 16 vCPUs (AMD EPYC).", "RPBE single point on a slab, with a search for lower electronic states, 2 runs (64 to 76 atoms): 17 to 33 s each on 16 vCPUs (AMD EPYC).", "rev-vdW-DF2 force constants of an adsorbate by finite differences in the DFT code, 2 runs (76 atoms): 435 to 584 s each on 16 vCPUs (AMD EPYC)."]}